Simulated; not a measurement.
{"formula": "BaTa6O16", "space_group": "Amm2", "property": "dielectric response", "method": {"name": "r²SCAN perturbation theory, at 0 K", "program": "dft", "known_error": "In our tests against measurements, in r²SCAN, electronic permittivities over 5, in transition metals' compounds, were typically 16% too high (12 crystals)."}, "notes": ["The indices and the reflectance, at normal incidence, hold well below the gap and above the vibrations, and the polarisability is by Clausius and Mossotti's relation. A single permittivity is a mean over directions, and the single index and the reflectance follow from the mean electronic permittivity. The principal indices are listed lowest first, and the birefringence is their spread.", "Tensors have x along a and y in the plane of a and b, and a Born tensor is that of the atom at its site's listed position, with a row for each direction of the field. An element's sites are numbered in the structure's order.", "The listed frequencies are harmonic, at Γ and transverse, with each degenerate set given once, and a negative one is imaginary. Stability away from Γ wasn't calculated.", "The values leave out spin–orbit coupling.", "The remaining notes are on the crystal's structure and ground state.", "The gap in r²SCAN is typically 20 to 30% too narrow, by our tests."], "caution": "Some of these results are doubtful; see the notes after them.", "structure": {"cell": {"a": 3.882, "b": 10.283, "c": 15.124}, "sites": [["Ba", "2a", 0, 0, -0.0001], ["Ta", "2b", 0.5, 0, 0.1943], ["Ta", "2b", 0.5, 0, 0.4074], ["Ta", "4e", 0.5, 0.1852, 0.5848], ["Ta", "4e", 0.5, 0.1858, 0.8334], ["O", "2a", 0, 0, 0.1856], ["O", "2a", 0, 0, 0.4032], ["O", "2b", 0.5, 0, 0.5427], ["O", "2b", 0.5, 0, 0.8777], ["O", "4d", 0, 0.1763, 0.8515], ["O", "4d", 0, 0.1908, 0.5812], ["O", "4e", 0.5, 0.1225, 0.2944], ["O", "4e", 0.5, 0.1269, 0.0951], ["O", "4e", 0.5, 0.1504, 0.7112], ["O", "4e", 0.5, 0.1983, 0.4473]], "relaxed_in": "r²SCAN", "starting_structure": "a calculated one from the Materials Project"}, "values": {"static_permittivity": null, "electronic_permittivity": 5.04, "ionic_permittivity": null, "refractive_index": 2.24, "principal_refractive_indices": [2.126, 2.197, 2.401], "birefringence": 0.275, "reflectance_below_the_gap": 0.147, "electronic_polarisability_Å3_per_formula_unit": 41.3, "static_permittivity_tensor": null, "electronic_permittivity_tensor": [[5.76, 0, 0], [0, 4.52, 0], [0, 0, 4.82]], "born_charges_e": [{"site": "Ba", "mean": 2.89, "tensor": [[2.61, 0, 0], [0, 2.45, 0], [0, 0, 3.61]]}, {"site": "Ta1", "mean": 7.68, "tensor": [[9.03, 0, 0], [0, 6.43, 0], [0, 0, 7.59]]}, {"site": "Ta2", "mean": 6.99, "tensor": [[9.85, 0, 0], [0, 5.36, 0], [0, 0, 5.75]]}, {"site": "Ta3", "mean": 8.16, "tensor": [[9.48, 0, 0], [0, 6.97, 1.24], [0, 0.98, 8.04]]}, {"site": "Ta4", "mean": 7.62, "tensor": [[8.6, 0, 0], [0, 7.45, -0.33], [0, 0.7, 6.81]]}, {"site": "O1", "mean": -3.22, "tensor": [[-6.87, 0, 0], [0, -1.23, 0], [0, 0, -1.56]]}, {"site": "O2", "mean": -3.38, "tensor": [[-7.82, 0, 0], [0, -1.12, 0], [0, 0, -1.2]]}, {"site": "O3", "mean": -3.12, "tensor": [[-1.39, 0, 0], [0, -4.61, 0], [0, 0, -3.36]]}, {"site": "O4", "mean": -3.09, "tensor": [[-2.0, 0, 0], [0, -5.3, 0], [0, 0, -1.97]]}, {"site": "O5", "mean": -3.18, "tensor": [[-6.65, 0, 0], [0, -1.56, 0.22], [0, 0.06, -1.35]]}, {"site": "O6", "mean": -3.34, "tensor": [[-7.27, 0, 0], [0, -1.34, -0.15], [0, -0.11, -1.41]]}, {"site": "O7", "mean": -2.83, "tensor": [[-1.32, 0, 0], [0, -3.82, -0.92], [0, -0.52, -3.35]]}, {"site": "O8", "mean": -3.01, "tensor": [[-1.88, 0, 0], [0, -4.56, 1.25], [0, 1.15, -2.59]]}, {"site": "O9", "mean": -2.8, "tensor": [[-1.16, 0, 0], [0, -1.1, -0.17], [0, 0.08, -6.13]]}, {"site": "O10", "mean": -3.0, "tensor": [[-1.51, 0, 0], [0, -3.04, 0.09], [0, 0.61, -4.44]]}], "infrared_active_frequencies_cm-1": [-55, -40, 30, 40, 80, 83, 86, 107, 114, 127, 135, 145, 154, 158, 170, 179, 183, 197, 201, 206, 211, 222, 228, 253, 258, 265, 279, 294, 303, 310, 314, 318, 330, 337, 339, 353, 355, 366, 388, 410, 450, 452, 456, 510, 510, 523, 545, 562, 570, 581, 616, 639, 686, 688, 821, 882, 891, 895], "permittivity_that_each_adds": null, "other_optical_frequencies_cm-1": [-46, 55, 234, 270, 288, 330, 497, 529], "highest_polar_longitudinal_frequency_cm-1": 953}, "ground_state": {"method": "r²SCAN", "program": "dft", "energy_above_hull_meV_per_atom": 7, "magnetic_order": "none"}, "notes_on_the_results": {"notes": ["The static permittivity is too unsure to count as a result. A vibration at Γ is imaginary, at 55i cm⁻¹, so in r²SCAN the crystal would distort, unless zero-point motion or heat holds it. The ions' response holds only at a minimum. Moving the atoms along the vibration at 55i cm⁻¹ would lower the space group to Cm. From the electrons and the real vibrations alone, the static permittivity would be 353 along a, 56.6 along b and 49.2 along c, with a mean of 153. That leaves out a polar vibration that came out imaginary or at zero, so a real crystal's value may be far higher for a field along that vibration's dipole.", "The lowest optical vibration's kinetic energy is 87% Ta and 11% O, and the highest one's 98% O.", "By site, the lowest vibration's kinetic energy is 71% Ta3 and 11% Ta2."]}, "run_times": {"this_property": ["r²SCAN DFPT Γ-point phonons, permittivity and Born charges with their ground state (23 atoms, 40 k-points, further k-points of its own for the field's response): 78 s on 16 vCPUs (AMD EPYC)."]}}